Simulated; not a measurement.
{"formula": "Ni3Sn4", "space_group": "C2/m", "property": "the elastic constants, and the bulk, shear and Young's moduli", "method": {"name": "small strains, starting from the crystal as relaxed in rVV10", "program": "VASP 6.6.1", "run_in": "rVV10", "as_run": ["VASP strained the relaxed crystal, in rVV10."], "in_general": "The cell is strained slightly along each independent direction, its atoms are relaxed, and the elastic constants are read from the stresses, in the ground state's own method and magnetic order. The moduli are Hill's means for a dense polycrystal at 0 K. They say how a perfect crystal gives at first, and nothing of when it yields or breaks. Our DFT code, VASP or ABINIT gives the forces and stresses, and our own scripts fit the constants to them. Outside our DFT code they also relax the atoms, and they correct VASP's stress for its cutoff."}, "notes": ["VASP strained the relaxed crystal, in rVV10."], "values": {"bulk_modulus_in_GPa": 93, "shear_modulus_in_GPa": 44, "Young's_modulus_in_GPa": 113}, "structure": {"cell": {"a": 12.409, "b": 4.138, "c": 5.314, "beta": 105.07}, "sites": [["Ni", "2a", 0, 0, 0], ["Ni", "4i", 0.2163, 0, 0.336], ["Sn", "4i", 0.1719, 0, 0.8123], ["Sn", "4i", 0.4274, 0, 0.6862]], "relaxed_in": "rVV10", "starting_structure": "a measured one from the Crystallography Open Database"}, "notes_on_the_results": {"notes": ["Elastic constants in GPa (atoms relaxed under strains of about 2%, x along a and y in the plane of a and b): C₁₁ = 162, C₁₂ = 61.3, C₁₃ = 57.0, C₂₂ = 141, C₂₃ = 76.2, C₃₃ = 150, C₄₄ = 55.0, C₅₅ = 43.8, C₆₆ = 41.6, C₁₅ = −20.3, C₂₅ = 5.9, C₃₅ = −4.6, C₄₆ = 7.7.", "A polycrystal, by Hill's mean: bulk modulus 93.1 GPa, shear modulus 43.6 GPa, Young's modulus 113 GPa, Poisson's ratio 0.30."]}, "run_times": {"this_calculation": ["The learned potential PET-OMat, finite-difference Hessian to precondition DFT's relaxation, 8 runs (7 atoms): 8 s each on 4 vCPUs (AMD EPYC), summing to 64 s.", "VASP, rVV10 relaxation in a fixed cell for the elastic constants, 8 runs (7 atoms, 3,328 k-points): from 76 min (3 steps) to 2.7 h (4 steps) on 16 vCPUs, summing to 16 h.", "Together these used 257 vCPU-hours."]}}